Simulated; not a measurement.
{"formula": "C30H44N2O4", "space_group": "P-1", "property": "electric field gradients and quadrupole couplings", "method": {"name": "r²SCAN+rVV10", "program": "dft", "known_error": "In our tests on 74 crystals, 83 quadrupole couplings of various elements lay typically 10% from the measured ones, and within 25% four times in five, though small ones can be far off."}, "notes": ["The gradients are for atoms at rest. Vzz is the tensor's principal value of largest size. A coupling is the size of eQVzz/h, for the isotope's tabulated quadrupole moment Q (Stone, IAEA, INDC(NDS)-0833, 2021). A site's number counts its element's sites in the structure's order.", "Our tests had no ²H, and no ¹⁴N in a molecule. Where water or a CH₃, NH₃ or NH₄ group turns, a measured coupling is an average, and can be far smaller.", "The remaining notes are on the crystal's structure and ground state.", "In a crystal of molecules, the gap in r²SCAN+rVV10 was typically 35 to 45% narrower than by G₀W₀ in our tests."], "caution": "Some of these results are doubtful; see the notes after them.", "values": {"sites": {"C1": {"Vzz_1e21_V_per_m2": 0.32, "asymmetry": 0.93}, "C2": {"Vzz_1e21_V_per_m2": -2.94, "asymmetry": 0.38}, "C3": {"Vzz_1e21_V_per_m2": 2.16, "asymmetry": 0.36}, "C4": {"Vzz_1e21_V_per_m2": 2.52, "asymmetry": 0.21}, "C5": {"Vzz_1e21_V_per_m2": 2.08, "asymmetry": 0.21}, "C6": {"Vzz_1e21_V_per_m2": -0.44, "asymmetry": 0.92}, "C7": {"Vzz_1e21_V_per_m2": -0.49, "asymmetry": 0.4}, "C8": {"Vzz_1e21_V_per_m2": 4.74, "asymmetry": 0.21}, "C9": {"Vzz_1e21_V_per_m2": -3.1, "asymmetry": 0.37}, "C10": {"Vzz_1e21_V_per_m2": 3.15, "asymmetry": 0.29}, "C11": {"Vzz_1e21_V_per_m2": 1.76, "asymmetry": 0.33}, "C12": {"Vzz_1e21_V_per_m2": 0.42, "asymmetry": 0.73}, "C13": {"Vzz_1e21_V_per_m2": -0.61, "asymmetry": 0.84}, "C14": {"Vzz_1e21_V_per_m2": 4.41, "asymmetry": 0.07}, "C15": {"Vzz_1e21_V_per_m2": 1.93, "asymmetry": 0.51}, "H1": {"Vzz_1e21_V_per_m2": 2.71, "asymmetry": 0.03, "isotope": "2H", "quadrupole_coupling_size_MHz": 0.187, "highest_NQR_line_MHz": 0.142}, "H2": {"Vzz_1e21_V_per_m2": 2.7, "asymmetry": 0.02, "isotope": "2H", "quadrupole_coupling_size_MHz": 0.186, "highest_NQR_line_MHz": 0.141}, "H3": {"Vzz_1e21_V_per_m2": 2.73, "asymmetry": 0.02, "isotope": "2H", "quadrupole_coupling_size_MHz": 0.189, "highest_NQR_line_MHz": 0.143}, "H4": {"Vzz_1e21_V_per_m2": 2.73, "asymmetry": 0.02, "isotope": "2H", "quadrupole_coupling_size_MHz": 0.189, "highest_NQR_line_MHz": 0.142}, "H5": {"Vzz_1e21_V_per_m2": 2.9, "asymmetry": 0.08, "isotope": "2H", "quadrupole_coupling_size_MHz": 0.2, "highest_NQR_line_MHz": 0.154}, "H6": {"Vzz_1e21_V_per_m2": 2.82, "asymmetry": 0.03, "isotope": "2H", "quadrupole_coupling_size_MHz": 0.195, "highest_NQR_line_MHz": 0.147}, "H7": {"Vzz_1e21_V_per_m2": 2.69, "asymmetry": 0.08, "isotope": "2H", "quadrupole_coupling_size_MHz": 0.186, "highest_NQR_line_MHz": 0.143}, "H8": {"Vzz_1e21_V_per_m2": 2.7, "asymmetry": 0.08, "isotope": "2H", "quadrupole_coupling_size_MHz": 0.186, "highest_NQR_line_MHz": 0.144}, "H9": {"Vzz_1e21_V_per_m2": 2.56, "asymmetry": 0.07, "isotope": "2H", "quadrupole_coupling_size_MHz": 0.177, "highest_NQR_line_MHz": 0.136}, "H10": {"Vzz_1e21_V_per_m2": 2.67, "asymmetry": 0.03, "isotope": "2H", "quadrupole_coupling_size_MHz": 0.185, "highest_NQR_line_MHz": 0.14}, "H11": {"Vzz_1e21_V_per_m2": 2.68, "asymmetry": 0.02, "isotope": "2H", "quadrupole_coupling_size_MHz": 0.185, "highest_NQR_line_MHz": 0.14}, "H12": {"Vzz_1e21_V_per_m2": 2.95, "asymmetry": 0.07, "isotope": "2H", "quadrupole_coupling_size_MHz": 0.204, "highest_NQR_line_MHz": 0.156}, "H13": {"Vzz_1e21_V_per_m2": 2.69, "asymmetry": 0.03, "isotope": "2H", "quadrupole_coupling_size_MHz": 0.186, "highest_NQR_line_MHz": 0.141}, "H14": {"Vzz_1e21_V_per_m2": 2.75, "asymmetry": 0.02, "isotope": "2H", "quadrupole_coupling_size_MHz": 0.19, "highest_NQR_line_MHz": 0.144}, "H15": {"Vzz_1e21_V_per_m2": 2.6, "asymmetry": 0.07, "isotope": "2H", "quadrupole_coupling_size_MHz": 0.179, "highest_NQR_line_MHz": 0.137}, "H16": {"Vzz_1e21_V_per_m2": 2.63, "asymmetry": 0.08, "isotope": "2H", "quadrupole_coupling_size_MHz": 0.182, "highest_NQR_line_MHz": 0.14}, "H17": {"Vzz_1e21_V_per_m2": 2.95, "asymmetry": 0.1, "isotope": "2H", "quadrupole_coupling_size_MHz": 0.204, "highest_NQR_line_MHz": 0.158}, "H18": {"Vzz_1e21_V_per_m2": 2.81, "asymmetry": 0.03, "isotope": "2H", "quadrupole_coupling_size_MHz": 0.194, "highest_NQR_line_MHz": 0.147}, "H19": {"Vzz_1e21_V_per_m2": 2.87, "asymmetry": 0.02, "isotope": "2H", "quadrupole_coupling_size_MHz": 0.199, "highest_NQR_line_MHz": 0.15}, "H20": {"Vzz_1e21_V_per_m2": 2.75, "asymmetry": 0.02, "isotope": "2H", "quadrupole_coupling_size_MHz": 0.19, "highest_NQR_line_MHz": 0.143}, "H21": {"Vzz_1e21_V_per_m2": 2.61, "asymmetry": 0.07, "isotope": "2H", "quadrupole_coupling_size_MHz": 0.18, "highest_NQR_line_MHz": 0.139}, "H22": {"Vzz_1e21_V_per_m2": 2.62, "asymmetry": 0.05, "isotope": "2H", "quadrupole_coupling_size_MHz": 0.181, "highest_NQR_line_MHz": 0.138}, "O1": {"Vzz_1e21_V_per_m2": 17.4, "asymmetry": 0.68, "isotope": "17O", "quadrupole_coupling_size_MHz": 10.8, "highest_NQR_line_MHz": 3.0}, "O2": {"Vzz_1e21_V_per_m2": 16.9, "asymmetry": 0.66, "isotope": "17O", "quadrupole_coupling_size_MHz": 10.5, "highest_NQR_line_MHz": 2.93}, "N": {"Vzz_1e21_V_per_m2": -8.91, "asymmetry": 0.21, "Vzz_axis": "at 51° to its shortest bond (to C)", "isotope": "14N", "quadrupole_coupling_size_MHz": 4.4, "highest_NQR_line_MHz": 3.53}}}, "structure": {"cell": {"a": 5.197, "b": 9.943, "c": 12.851, "alpha": 83.79, "beta": 83.26, "gamma": 92.2}, "sites": [["C", "2i", -0.0066, 0.4038, 0.1505], ["C", "2i", 0.0343, 0.0999, 0.782], ["C", "2i", 0.0759, 0.8081, 0.3885], ["C", "2i", 0.1148, 0.118, 0.5623], ["C", "2i", 0.1146, 0.8182, 0.278], ["C", "2i", 0.1377, 0.3148, 0.2256], ["C", "2i", 0.1802, 0.5014, 0.7915], ["C", "2i", 0.2143, 0.8595, 0.0592], ["C", "2i", 0.2287, 0.0249, 0.7311], ["C", "2i", 0.2379, 0.7248, 0.4517], ["C", "2i", 0.2658, 0.0347, 0.6217], ["C", "2i", 0.3308, 0.411, 0.863], ["C", "2i", 0.3218, 0.2205, 0.1721], ["C", "2i", 0.4508, 0.1373, 0.2547], ["C", "2i", 0.4466, 0.4267, 0.5141], ["H", "2i", -0.0041, 0.2538, 0.2837], ["H", "2i", 0.0611, 0.4385, 0.7487], ["H", "2i", 0.1219, 0.6603, 0.893], ["H", "2i", 0.1328, 0.4636, 0.0909], ["H", "2i", 0.1443, 0.1245, 0.4769], ["H", "2i", 0.2018, 0.3449, 0.9219], ["H", "2i", 0.1979, 0.7489, 0.0751], ["H", "2i", 0.2127, 0.8909, 0.9758], ["H", "2i", 0.214, 0.7367, 0.5366], ["H", "2i", 0.2462, 0.3803, 0.2706], ["H", "2i", 0.2162, 0.1536, 0.1275], ["H", "2i", 0.2677, 0.7624, 0.2413], ["H", "2i", 0.247, 0.4277, 0.5522], ["H", "2i", 0.3168, 0.5611, 0.7308], ["H", "2i", 0.3057, 0.0717, 0.3076], ["H", "2i", 0.3944, 0.897, 0.0852], ["H", "2i", 0.4122, 0.9772, 0.5823], ["H", "2i", 0.4553, 0.4711, 0.9055], ["H", "2i", 0.453, 0.3472, 0.8165], ["H", "2i", 0.4692, 0.2798, 0.1159], ["H", "2i", 0.4502, 0.7962, 0.698], ["H", "2i", 0.4414, 0.3789, 0.4409], ["O", "2i", 0.0044, 0.0816, 0.8886], ["O", "2i", 0.3625, 0.9448, 0.7953], ["N", "2i", 0.4006, 0.6453, 0.4133]], "relaxed_in": "r²SCAN+rVV10", "starting_structure": "a measured one from the Crystallography Open Database"}, "ground_state": {"method": "r²SCAN+rVV10", "program": "dft", "energy_above_hull_meV_per_atom": 154, "magnetic_order": "none"}, "notes_on_the_results": {"notes": ["By Löwdin's projections, N's p orbital along the axis of Vzz holds 1.59 electrons, and the two across it 1.14 each on average. These counts move charge from anions to cations, so they compare only between sites with like neighbours, and to about 0.03 electron. In our tests such counts followed large changes of a gradient, but not always those of about 10%.", "Where the asymmetry is near 1, Vzz's sign and axis say little.", "The remaining notes are on the crystal's structure and ground state.", "Its volume ends 8% smaller than in the measured structure from which it began. The calculation leaves out thermal and zero-point expansion."]}, "run_times": {"this_property": ["r²SCAN+rVV10 single point with electric field gradients (80 atoms, 72 k-points): 66 s on 16 vCPUs (Intel Xeon).", "r²SCAN+rVV10 single point (80 atoms, 72 k-points): 84 s on 16 vCPUs (Intel Xeon).", "Together these used 40 vCPU-minutes."]}}